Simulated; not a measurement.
{"material": "amorphous Zr₆₄Lu₁₈La₁₃Hf₅ oxide", "nominal_atomic_percent": {"Hf": 1.76, "La": 4.57, "Lu": 6.33, "O": 64.85, "Zr": 22.5}, "how_its_cells_were_made": "The learned potential PET-MAD-S 1.6 cooled 6 melts of about 99 atoms (starting temperature 3600 to 4500 K) at 82 to 240 K/ps, with its pressure corrected to DFT's, to 45% of their starting temperature, and then to 300 K in a few ps. VASP, in r²SCAN+rVV10 without spin, then relaxed each glass's atoms and volume at 0 K. Springs kept the hot anions from pairing. So fast a quench leaves more disorder than a real glass has, and the composition may really crystallise or unmix.", "cell": "Number 5 of 6. One cell's values scatter about the glass's.", "atoms_in_the_cell": {"Hf": 2, "La": 4, "Lu": 6, "O": 65, "Zr": 23}, "structure": {"method": "A learned potential's quench, last relaxed in r²SCAN+rVV10 by our DFT code.", "cubic_cell_side_angstrom": 11.056, "positions_angstrom": {"Hf": [[5.74, 6.27, 5.53], [6.38, 4.67, 2.73]], "La": [[10.93, 6.67, 8.49], [7.43, 0.29, 9.11], [8.15, 4.09, 8.01], [9.41, 4.13, 4.33]], "Lu": [[4.59, 7.42, 2.07], [1.81, 4.25, 0.63], [1.04, 4.21, 6.41], [3.2, 4.46, 4.06], [9.43, 5.65, 0.16], [0.6, 6.53, 3.19]], "O": [[1.7, 5.91, 10.09], [2.5, 0.71, 1.88], [9.53, 6.34, 3.47], [7.52, 2.89, 3.16], [1.77, 5.93, 7.38], [8.19, 2.61, 5.92], [0.38, 10.48, 4.01], [6.68, 6.68, 2.13], [3.85, 7.35, 8.34], [7.28, 3.02, 10.05], [9.49, 8.01, 7.07], [4.84, 4.09, 8.45], [10.34, 4.15, 9.63], [3.72, 4.37, 10.68], [5.54, 9.22, 0.62], [5.48, 0.58, 2.96], [2.56, 6.35, 2.09], [6.83, 8.05, 6.02], [4.42, 7.8, 5.08], [0.2, 5.59, 1.22], [6.72, 5.9, 7.31], [2.89, 0.11, 4.32], [3.92, 5.52, 6.06], [0.27, 10.79, 6.5], [5.11, 1.53, 8.71], [0.31, 2.24, 6.96], [0.09, 10.84, 1.33], [4.83, 5.74, 3.5], [7.09, 0.76, 0.48], [6.4, 8.89, 8.89], [9.59, 1.99, 1.75], [5.73, 3.24, 1.21], [2.6, 2.88, 5.47], [8.26, 0.47, 4.27], [5.55, 2.68, 6.15], [9.02, 7.61, 0.94], [0.92, 0.37, 9.3], [0.13, 8.04, 10.36], [6.56, 9.08, 3.48], [7.16, 5.17, 4.55], [8.11, 4.6, 1.35], [5.89, 10.99, 5.5], [8.65, 9.94, 2.0], [3.87, 7.29, 11.04], [3.61, 9.09, 2.95], [2.19, 3.51, 8.3], [2.72, 3.36, 2.31], [9.33, 1.78, 8.41], [10.65, 1.82, 4.54], [1.12, 8.49, 7.46], [2.32, 9.5, 0.51], [2.69, 0.89, 7.03], [1.0, 4.81, 4.37], [4.03, 1.52, 0.08], [8.96, 10.03, 10.02], [3.27, 9.5, 6.45], [5.0, 3.12, 3.68], [8.43, 10.66, 6.92], [9.23, 8.88, 4.45], [3.38, 10.26, 9.38], [1.29, 2.36, 10.83], [8.6, 6.32, 9.21], [1.23, 7.77, 4.96], [0.6, 8.34, 2.03], [10.02, 4.77, 6.63]], "Zr": [[2.84, 7.46, 6.41], [3.99, 2.5, 7.3], [9.58, 1.24, 6.43], [10.05, 9.35, 0.38], [4.6, 8.72, 9.83], [8.29, 7.74, 2.79], [1.81, 9.99, 2.58], [6.58, 10.38, 1.8], [3.26, 5.36, 8.89], [10.84, 8.93, 5.75], [1.95, 10.31, 7.91], [7.86, 2.6, 1.02], [6.48, 1.86, 4.64], [1.48, 1.14, 5.31], [1.76, 7.45, 0.45], [4.14, 1.98, 2.11], [5.18, 2.98, 10.18], [4.37, 9.85, 4.74], [2.26, 0.45, 10.92], [7.65, 7.59, 7.92], [0.27, 2.46, 9.08], [9.92, 0.44, 2.94], [7.58, 9.79, 5.28]]}}, "density": {"method": "The volume that VASP's r²SCAN+rVV10 gave after the learned potential's quench.", "known_error": "It was 4% from the measured density (root mean square) in 45 oxide glasses and dense films.", "g_per_cm3": 6.27}, "thermal_conductivity": {"method": "Calculated by the harmonic theory of Allen and Feldman, in r²SCAN+rVV10 without spin, by our plane-wave PAW DFT code. That relaxed the cell's atoms again at its volume, to 0.003 eV/Å, and found its force constants by perturbation theory, at 500 eV and Γ. They were interpolated to 4×4×4 wavevectors, with the long-ranged forces of the Born charges. A mode's diffusivity sums its couplings to the others by the heat flux, and we gave that sum's delta function a Gaussian's standard deviation of 1.1 meV, which is four spacings of the lower half of the modes. The modes have Bose–Einstein statistics, and the structure is frozen at every temperature. Anharmonicity, the long free paths of sound waves, any electrons' heat and a film's interfaces are left out.", "known_error": "It usually reads low, and it failed its check on films. For about 55 bulk oxide glasses at room temperature, it gave a median 0.8 of the measured value, and 0.65 to 1.1 for eight in ten. About a quarter of those were measured as diffusivities, which we multiplied by our own heat capacities. For 19 oxide and nitride films the median was 0.8 too, but that range was 0.5 to 1.6, and it predicted the changes between one laboratory's films no better than assuming none. In–Zn and In–Ga–Zn oxides read 0.45 to 0.75, and no oxide of Hf or Zr could be checked. Other temperatures are nearly unchecked, and the cold values can be much lower still, as Si₃N₄'s was at 100 K.", "at_300_k_w_per_m_k": 0.846, "along_x_y_and_z_at_300_k_w_per_m_k": [0.863, 0.847, 0.827], "by_temperature_w_per_m_k": {"100 K": 0.434, "150 K": 0.598, "200 K": 0.712, "250 K": 0.791, "300 K": 0.846, "400 K": 0.912, "500 K": 0.948, "600 K": 0.969}}, "dielectric_response": {"method": "Perturbation theory in r²SCAN+rVV10 by our DFT code, on a shifted 2×2×2 mesh, with the ions' part from the harmonic modes at Γ. One soft mode can dominate that part in a cell.", "known_error": "These weren't themselves checked against measurements. In 356 oxide cells both constants were a median 2% above those of a method in VASP, whose static constant erred by about 25% against measured oxides. That one was 1.6 to 1.8 times too high for five of nine films with much La or Zr, and only 0.4 to 0.6 of the four highest measured constants, those of Nb₂O₅, SrTa₂O₆, LaLuO₃ and a bismuth borate.", "electronic_dielectric_constant": 4.37, "static_dielectric_constant": 20.3, "mean_born_charges_e": {"Hf": 4.84, "La": 4.3, "Lu": 3.79, "O": -2.53, "Zr": 4.98}}, "notes_on_the_results": {"remarks": ["1 of the 6 melts showed Bragg peaks at first, and ended amorphous only when cooled again, faster."]}, "run_times": ["r²SCAN+rVV10 relaxation, perturbation theory with a field and Allen–Feldman sums in our DFT code (100 atoms): 683 s on 16 vCPUs (AMD EPYC)."]}